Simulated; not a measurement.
{"formula": "AgPtO2", "space_group": "P2/m", "property": "point defect", "of": {"defect": "Pt vacancy", "site": ["Pt", "1d", 0.5, 0, 0]}, "method": {"name": "HSE06 supercell at one k-point, with the atoms held where r²SCAN left them after a search in PBEsol, and corrected for its size", "program": "VASP 6.6.1, with our DFT code for the band gap and the permittivities, and pydefect 0.10.1 for the correction"}, "notes": ["VASP then ran HSE06 on three of the defect's structures and on the perfect cell, with the atoms held. Those are the states that were stable in r²SCAN or might become so, and the hybrid hasn't tested any other charge. The valence-band top is the perfect cell's highest level, moved by r²SCAN's step from its k-point to the true top, and the gap of 1.7 eV is HSE06's by our DFT code. These values leave out spin–orbit coupling, which hardly changes the ground state's gap.", "The remaining notes are on the crystal's structure and ground state.", "r²SCAN puts Cu's and Ag's filled d levels too high, so such a compound's gap is typically 0.8 to 1.5 eV too narrow, and can close."], "caution": "Some of these results are doubtful; see the notes after them.", "structure": {"cell": {"a": 6.244, "b": 3.091, "c": 6.358, "beta": 117.71}, "sites": [["Ag", "1a", 0, 0, 0], ["Ag", "1c", 0, 0, 0.5], ["Pt", "1d", 0.5, 0, 0], ["Pt", "1h", 0.5, 0.5, 0.5], ["O", "2m", 0.2666, 0, 0.3667], ["O", "2n", 0.4119, 0.5, 0.769]], "relaxed_in": "r²SCAN", "starting_structure": "a calculated one from the Materials Project"}, "values": {"stable_charges": null, "transition_levels": null}, "ground_state": {"method": "r²SCAN", "program": "our DFT code", "energy_above_hull_meV_per_atom": 23, "magnetic_order": "none"}, "notes_on_the_results": {"notes": ["Charges from +2 to −2 were calculated, in a supercell of 72 atoms whose images lie 10.8 Å apart. There, at one mean-value k-point, away from Γ, VASP relaxed 16 defect structures with PBEsol, and then, with r²SCAN, the best at each charge that the defect held. A relaxation stops, often at its first step in the second functional, once it is predicted to gain under 4 meV more in the first or 8 meV in the second, and that gain is counted. One that runs out of steps may have up to 50 meV left. The size correction (after Kumagai and Oba) uses a static permittivity of 12.5 to 16.0 by axis. Of two sites it is on the one that is lowest at a charge of 0, by 1.61 eV in PBEsol. Its other charges were started only there, and on another site its levels may differ.", "Its levels in HSE06 aren't settled, since not every run finished soundly.", "Counting from the valence-band top, the study from r²SCAN's energies, in the same gap, has (0/−1) not settled; (−1/−2) not settled. Not all of that study's levels are settled.", "These further numbers aren't settled. HSE06 has only a state at a charge of −2, and so no level.", "The remaining notes are on the crystal's structure and ground state.", "Learned potentials relaxed some other structures of this formula and put them higher, and DFT didn't calculate them, so one may still be lower."], "on_the_method": {"known_error": "This sort of defect wasn't checked systematically, but donors' levels deeper than 0.1 eV were 0.3 eV from measured ones on average, and anion vacancies' 0.5 eV."}}, "run_times": {"this_property": ["Our DFT code, r²SCAN single point (8 atoms, 96 k-points): 9 s on 4 vCPUs (Intel Xeon Platinum 8488C).", "Our DFT code, HSE06 single point with band energies (8 atoms, 150 k-points, bands at 5 k-points): 88 s on 16 vCPUs (AMD EPYC).", "Our DFT code, r²SCAN single point with band energies (8 atoms, 192 k-points, bands at 4 k-points): 9 s on 4 vCPUs (Intel Xeon).", "Our DFT code, r²SCAN DFPT Γ-point phonons, permittivity and Born charges with their ground state (8 atoms, 200 k-points, further k-points of its own for the field's response): 5 s on one H100 GPU.", "pydefect, finite-size charge corrections, 16 runs: 2 to 3 s each on 4 vCPUs (AMD EPYC), summing to 37 s.", "Its runs, timed or not, include those on the perfect crystal, and the semilocal search for the defect's structures."]}}